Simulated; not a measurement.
{"formula": "NiGe2P3", "space_group": "Imm2", "property": "electric field gradients and quadrupole couplings", "method": {"name": "r²SCAN", "program": "our DFT code", "known_error": "In our tests on 74 crystals, 83 quadrupole couplings of various elements lay typically 10% from the measured ones, and within 25% four times in five, though small ones can be far off."}, "notes": ["The gradients are for atoms at rest. Vzz is the tensor's principal value of largest size. A coupling is the size of eQVzz/h, for the isotope's tabulated quadrupole moment Q (Stone, IAEA, INDC(NDS)-0833, 2021). A site's number counts its element's sites in the structure's order.", "The gradient at Ni is less sure than the known error says. In our repeats of gradients over 0.3 × 10²¹ V/m² that passed our other checks, our DFT code's and VASP's sizes differed by over a quarter at 17 of 48 sites of Ni and 12 of 44 of Ir, against 4% of all others."], "caution": "Some of these results are doubtful; see the notes after them.", "structure": {"cell": {"a": 3.621, "b": 11.362, "c": 5.366}, "sites": [["Ni", "2a", 0, 0, 0], ["Ge", "4d", 0, 0.3363, 0.0108], ["P", "2b", 0, 0.5, 0.2765], ["P", "4d", 0, 0.1565, 0.233]], "relaxed_in": "r²SCAN", "starting_structure": "a calculated one from the Alexandria database"}, "values": {"sites": {"Ni": {"Vzz_1e21_V_per_m2": 4.64, "asymmetry": 0.94, "isotope": "61Ni", "quadrupole_coupling_size_MHz": 18.2, "highest_NQR_line_MHz": 10.3}, "Ge": {"Vzz_1e21_V_per_m2": -2.72, "asymmetry": 0.19, "Vzz_axis": "towards a neighbouring P", "isotope": "73Ge", "quadrupole_coupling_size_MHz": 12.9, "highest_NQR_line_MHz": 2.15}, "P1": {"Vzz_1e21_V_per_m2": 5.9, "asymmetry": 0.96}, "P2": {"Vzz_1e21_V_per_m2": -6.04, "asymmetry": 0.28}}}, "ground_state": {"method": "r²SCAN", "program": "our DFT code", "energy_above_hull_meV_per_atom": 31, "magnetic_order": "none"}, "notes_on_the_results": {"notes": ["By Löwdin's projections, Ge's p orbital along the axis of Vzz holds 0.83 electrons, and the two across it 0.81 each on average. These counts move charge from anions to cations, so they compare only between sites with like neighbours, and to about 0.03 electron. In our tests an imbalance of under 0.2 electron followed the gradient poorly.", "At Ni, P1 and P2, a coarser mesh of k-points may change the gradient by up to a quarter, or by 0.04 × 10²¹ V/m² where it is small.", "Where the asymmetry is near 1, Vzz's sign and axis say little."]}, "run_times": {"this_property": ["Our DFT code, r²SCAN single point with electric field gradients (6 atoms, 3,645 k-points): 25 s on 16 vCPUs (AMD EPYC).", "Our DFT code, r²SCAN single point with electric field gradients (6 atoms, 1,728 k-points): 51 s on 4 vCPUs (AMD EPYC).", "Our DFT code, r²SCAN single point (6 atoms, 960 k-points): 41 s on 4 vCPUs (AMD EPYC).", "Together these used 13 vCPU-minutes."]}}